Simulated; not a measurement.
{"formula": "La2RuPt3Si4", "space_group": "P-4m2", "property": "Bader charges", "method": {"name": "r²SCAN, with Bader's analysis of the density", "program": "our DFT code", "known_error": "In our tests on over 100 crystals, our DFT code's and VASP's mean charges of an element differed by 0.01 e in the median, and by about 0.3 e at most, in perchlorates, where our DFT code's match a calculation with all the electrons."}, "notes": ["Sites are numbered by element in the order of the structure's list, and are given only where an element's atoms differ by 0.05 e or more.", "A Bader charge is not an oxidation state: in a salt it's usually smaller, and in an alloy it also counts how the atoms share the space.", "Our own script averages the atoms' charges, and gives any maximum of the density on a bond between two like atoms of a non-metal or metalloid to those atoms.", "Electrons between the atoms, as in an electride, count as an atom's unless the density has a maximum there.", "The values leave out spin–orbit coupling."], "values": {"mean_charges_e": {"La": 1.62, "Ru": -0.69, "Pt": -1.76, "Si": 0.68}, "charges_of_unlike_sites_e": {"Pt1": -1.41, "Pt2": -1.93, "Si1": 0.86, "Si2": 0.85, "Si3": 0.51}, "mean_basin_volumes_Å3": {"La": 19.8, "Ru": 19.2, "Pt": 23.5, "Si": 12.6}}, "structure": {"cell": {"a": 4.231, "c": 10.046}, "sites": [["La", "2g", 0, 0.5, 0.256], ["Ru", "1a", 0, 0, 0], ["Pt", "1b", 0.5, 0.5, 0], ["Pt", "2g", 0, 0.5, 0.6227], ["Si", "1c", 0.5, 0.5, 0.5], ["Si", "1d", 0, 0, 0.5], ["Si", "2g", 0, 0.5, 0.874]], "relaxed_in": "r²SCAN", "starting_structure": "a calculated one from the Alexandria database"}, "ground_state": {"method": "r²SCAN", "program": "our DFT code", "energy_above_hull_meV_per_atom": 0, "magnetic_order": "none"}, "run_times": {"this_property": ["Our DFT code, r²SCAN single point with Bader charges (10 atoms, 486 k-points): 46 s on 4 vCPUs (AMD EPYC)."]}}